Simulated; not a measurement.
{"formula": "CeAuAl", "space_group": "Pnma", "property": "Mössbauer parameters", "of": {"nucleus": "197Au"}, "method": {"name": "r²SCAN", "program": "dft", "known_error": "Those of linear gold(I) were 11 to 38% too small, and those of square-planar gold(III) up to 1.9 mm/s off, most of all where the measured one is near zero. These runs use the DFT code's usual PAW data, as the ground state did."}, "notes": ["The hyperfine field rests on the calculated magnetic order, leaves out its orbital and dipolar parts, which can be as large, and isn't given as a value. It has hardly been tested at this nucleus, and may be several times off.", "Spin–orbit coupling is left out, which can move the gradients at and beside Ce and Au. In our tests it moved some heavy elements' by next to nothing, and Bi's in Bi₂Se₃ by over half.", "The gradients are those of the magnetic state, whose order, uneven filling of the orbitals or slight distortion can give a site a gradient or an asymmetry that the structure's symmetry forbids.", "The line was fitted to shifts from −1.47 to +2.45 mm/s, so one outside that range may be further off.", "The remaining notes are on the crystal's structure and ground state.", "r²SCAN leaves the 4f electron of trivalent Ce at the Fermi level, which can make an insulator a metal. A partly filled 4f shell has several states in r²SCAN, and a calculation can end in one that is up to 0.1 eV per atom above the lowest.", "r²SCAN can give a metal moments that are too large, or that the real one lacks, and can choose the wrong order."], "caution": "The crystal's structure or ground state is in some doubt; see the notes after the results.", "structure": {"cell": {"a": 7.574, "b": 4.596, "c": 7.733}, "sites": [["Ce", "4c", 0.0099, 0.25, 0.1954], ["Au", "4c", 0.2978, 0.25, 0.9084], ["Al", "4c", 0.172, 0.25, 0.5815]], "relaxed_in": "r²SCAN", "starting_structure": "a calculated one from the Materials Project"}, "values": {"sites": {"Au": {"isomer_shift_mm_per_s": null, "quadrupole_splitting_mm_per_s": 1.42, "Vzz_1e21_V_per_m2": 12.8, "asymmetry": 0.54, "Vzz_axis": "at 81° to its shortest bond (to Al)", "contact_hyperfine_field_T": null}}}, "ground_state": {"method": "r²SCAN", "program": "dft", "energy_above_hull_meV_per_atom": 0, "magnetic_order": "ferromagnetic", "kind_of_order_is_decided_in_this_method": false}, "notes_on_the_results": {"notes": ["The parameters are for atoms at rest. Velocities are for the γ ray of 77.3 keV. The splitting has the sign of eQVzz, for the ground level's tabulated quadrupole moment Q of +547 mb (Stone, IAEA, INDC(NDS)-0833, 2021).", "At Au the isomer shift comes out as +5.10 mm/s.", "At Au the calculation gives a contact hyperfine field of −13.3 T, counted as positive along the crystal's net spin moment.", "By Löwdin's projections in the DFT code, Au's d orbitals hold 9.50 electrons, and dxy + dx²−y² − (dxz + dyz)/2 − dz² is 0.00, with z along the axis of Vzz. These counts move charge from anions to cations, so they compare only between sites with like neighbours, and to about 0.03 electron. A positive imbalance makes Vzz more positive, but uneven p orbitals, which aren't counted, often outweigh it.", "The isomer shift is against a source in Pt, from the density at the nucleus by a straight line that is fitted to the measured shifts of 12 sites. It misses those by nearly a fifth of their range, so the shift isn't given as a value.", "The remaining notes are on the crystal's structure and ground state.", "Learned potentials relaxed some other structures of this formula and put them higher, and DFT didn't calculate them, so one may still be lower.", "The magnetic order is undecided, since the lowest states are too close to rank with confidence."]}, "run_times": {"this_property": ["r²SCAN single point with electric field gradients (12 atoms, 686 k-points, spin-polarised): 2.9 min on 16 vCPUs (Intel Xeon).", "r²SCAN single point with electric field gradients on a coarser k-mesh as a check (12 atoms, 320 k-points, spin-polarised): 2.2 min on 4 vCPUs (Intel Xeon).", "r²SCAN single point (12 atoms, 384 k-points, spin-polarised): 2.4 min on 16 vCPUs (AMD EPYC).", "Together these used 93 vCPU-minutes."]}}